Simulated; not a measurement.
{"formula": "Y6As2P3Te", "space_group": "C2/m", "property": "orbital make-up of the electronic states", "method": {"name": "r²SCAN, with Löwdin's projections of the states", "program": "our DFT code", "known_error": "In our tests on 61 crystals, our DFT code and VASP agreed within 0.05 eV on a centre and 1 point on a share nine times in ten, but another choice of orbitals often changes a share by 10 to 60% of itself, and typically moves a centre by 0.1 eV, or by 0.3 for an early metal's d and 0.7 for a metal's p."}, "notes": ["Our DFT code projects the states on free atoms' orbitals, made orthogonal by Löwdin's method, and our own script averages over energy, so counts and shares are approximate.", "A shell's centre is the mean energy of the middle 80% of its filled states, over all its element's atoms, and its marks are the means around their 10% and 90% points. Its count includes its share of the bonds, so a formally empty shell has one too.", "Energies are from the Fermi level, and states are counted down to −17 eV. A shell may have gaps between its marks, so its centre is a mean and needn't be a level. Weight in a distant band can pull a mark far out, and the centre too.", "Densities of states are of both spins, and are converged to about 5%, except beside narrow peaks and in dips. Those at the Fermi level are averaged over about 0.1 eV, so beside a steep edge they take in its tail.", "The rest of the states lies in shells that aren't named, such as most elements' outer s, or in no orbital, as between the atoms. Most metals' empty p shells aren't projected on, so their neighbours' counts and shares take in part of that weight.", "The d shell of Y is wide enough to take in part of the neighbours' states, so its weight in the filled states and at the Fermi level can be too high.", "These states are calculated without spin–orbit coupling, which would split Te 5p."], "structure": {"cell": {"a": 17.909, "b": 4.094, "c": 8.242, "beta": 103.46}, "sites": [["Y", "4i", 0.1667, 0, 0.0863], ["Y", "4i", 0.1753, 0, 0.5848], ["Y", "4i", 0.4989, 0, 0.7724], ["As", "4i", 0.3337, 0, 0.1674], ["P", "2a", 0, 0, 0], ["P", "4i", 0.3353, 0, 0.6671], ["Te", "2c", 0, 0, 0.5]], "relaxed_in": "r²SCAN", "starting_structure": "a calculated one from the Alexandria database"}, "values": {"filled_shells": {"Y 4d": {"electrons_per_atom": 2.0, "centre_eV": null, "lower_mark_eV": null, "upper_mark_eV": -1.4}, "As 4s": {"electrons_per_atom": 1.5, "centre_eV": -10.8, "lower_mark_eV": -11.2, "upper_mark_eV": -10.2}, "As 4p": {"electrons_per_atom": 4.0, "centre_eV": -2.66, "lower_mark_eV": -4.1, "upper_mark_eV": -1.7}, "P 3p": {"electrons_per_atom": 4.0, "centre_eV": -2.99, "lower_mark_eV": -4.3, "upper_mark_eV": -2.0}, "Te 5s": {"electrons_per_atom": 1.6, "centre_eV": -12.43, "lower_mark_eV": -12.7, "upper_mark_eV": -11.6}, "Te 5p": {"electrons_per_atom": 4.5, "centre_eV": -4.02, "lower_mark_eV": -5.0, "upper_mark_eV": -2.4}}, "states_at_the_fermi_level_per_eV_per_atom": 0.17, "mean_states_per_eV_per_atom_in_ranges_from_the_fermi_level": {"−1.5 to 0 eV": 0.11, "−0.3 to 0 eV": 0.15, "0 to 0.3 eV": 0.23, "0 to 1.5 eV": 0.35}, "shares_at_the_fermi_level_percent": {"Y 4d": 81, "P 3p": 7, "As 4p": 5, "Te 5p": 3, "the rest": 5}, "states_at_the_fermi_level_per_eV_per_atom_of_its_element": {"Y 4d": 0.27, "As 4s": 0.001, "As 4p": 0.055, "P 3p": 0.045, "Te 5s": 0.001, "Te 5p": 0.052}}, "ground_state": {"method": "r²SCAN", "program": "our DFT code", "energy_above_hull_meV_per_atom": 13, "magnetic_order": "none"}, "notes_on_the_results": {"notes": ["Part of Y 4d lies far down, among the s bands, which pull its lower mark down to −9.3 eV, and can pull its centre too, which comes out at −3.45 eV, so neither is given as a value.", "Within 1.5 eV of the Fermi level the density of states, per eV and atom and averaged over about 0.1 eV, is highest (0.52) at the upper end of that range. Within 1.5 eV of the Fermi level it is lowest (0.056) at −0.85 eV."]}, "run_times": {"this_property": ["Our DFT code, r²SCAN single point with density of states (12 atoms, 405 k-points, 2,312-point k-mesh for the density of states): 76 s on 16 vCPUs (AMD EPYC)."]}}